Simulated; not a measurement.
{"formula": "Nb2CAs", "space_group": "P6_3/mmc", "property": "relaxed structure and ground state", "method": {"name": "r²SCAN0", "program": "dft", "in_general": "The crystal is relaxed with density functional theory in a plane-wave PAW code, using r²SCAN0, a hybrid of r²SCAN with a quarter of exact exchange, with spin. DFT starts from a learned potential's guess (PET-MAD or PET-OMat) where that lies near the starting structure, and from the starting structure too where the guess goes far. A few collinear magnetic orders are tried wherever a moment survives, and the relaxation keeps the starting symmetry unless such an order lowers it. All this is at 0 K, for perfectly ordered crystals, without zero-point energy, spin–orbit coupling, a Hubbard U or long-range dispersion forces. Here r²SCAN relaxes each crystal first and searches its magnetic orders. r²SCAN0 then relaxes it again on a coarser k-mesh, and its energy is corrected to the usual mesh by the change that r²SCAN shows between the two. In HSE06, where we tested it, that leaves an error of about 2 meV per atom in an insulator, and up to 20 in a metal. Where both functionals give a crystal no moments and a gap of over 0.15 eV, and r²SCAN shows that the coarser mesh displaces its structure, that is corrected in the same way."}, "notes": ["r²SCAN0 began from r²SCAN's result, and ran on a coarser k-mesh. Its energy is corrected to the usual mesh by the change that r²SCAN shows between the two, which in a metal leaves it uncertain by 5 to 20 meV per atom."], "values": {"volume_Å3_per_atom": 14.09, "density_g_per_cm3": 8.04, "formation_energy_eV_per_atom": -0.842, "band_gap_eV": 0.0, "magnetic_order": "none"}, "structure": {"cell": {"a": 3.322, "c": 11.791}, "sites": [["Nb", "4f", "1/3", "2/3", 0.5941], ["C", "2a", 0, 0, 0], ["As", "2c", "1/3", "2/3", 0.25]], "relaxed_in": "r²SCAN0", "starting_structure": "a calculated one from the Materials Project", "before_relaxation": {"space_group": "P6_3/mmc", "cell": {"a": 3.357, "c": 11.932}, "sites": [["Nb", "4f", "1/3", "2/3", 0.5947], ["C", "2a", 0, 0, 0], ["As", "2c", "1/3", "2/3", 0.25]]}}, "notes_on_the_results": {"notes": ["Relaxed Nb₂CAs: space group P6_3/mmc, 8 atoms in the primitive cell, 14.09 Å³ per atom, 8.04 g/cm³", "Neighbours: Nb has 3 C at 2.22 Å, 3 As at 2.66 Å and 9 Nb (3 at 2.93 and 6 at 3.32 Å) [NbC₃As₃ octahedron, angles 77 to 97°]. C has 6 Nb at 2.22 Å. As has 6 Nb at 2.66 Å.", "Formation energy: −0.842 eV per atom, from bcc Nb (space group Im-3m), graphite (space group P6_3/mmc) and grey As (space group R-3m).", "Magnetism: no moments. No lower state with moments came from a search in r²SCAN, or from a start with high spins in r²SCAN0.", "r²SCAN had relaxed the crystal to 14.37 Å³ per atom.", "Band gap (r²SCAN0): none, so it is a metal."]}, "run_times": {"this_calculation": ["r²SCAN single point, 7 runs (8 atoms): from 5 s (363 k-points, light settings) to 15 s (98 k-points, spin-polarised) on 4 vCPUs, summing to 68 s.", "r²SCAN relaxation (8 atoms, 484 k-points, 5 steps): 46 s on 4 vCPUs (Intel Xeon).", "r²SCAN0 single point, 3 runs (8 atoms, 192 k-points): from 42 s to 1.9 min (spin-polarised) on 16 vCPUs, summing to 3.5 min.", "r²SCAN0 relaxation (8 atoms, 192 k-points, 6 steps): 2.8 min on 16 vCPUs (Intel Xeon).", "Together these used 1.8 vCPU-hours."]}}